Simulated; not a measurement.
{"formula": "Hg3CdF8", "space_group": "Pm-3m", "property": "relaxed structure and formation energy", "method": {"name": "r²SCAN", "program": "our DFT code", "known_error": "On oxides and halides in our tests, it missed measured formation enthalpies by 0.07 eV per atom and volumes by 1% on average. Its competing phases and elements may have used any of our builds. Put on one zero, their energies agreed within 0.13 meV per atom in nine of ten, but about one magnetic run in fifty ended in another state."}, "notes": ["A learned potential took the relaxation's first steps, and DFT finished it. No distortion of lower symmetry was looked for, except any that an order of spins or orbitals brings, so the crystal may be unstable against one.", "The values with spin–orbit coupling rest on a further run, with no atom moved. All the others leave it out. In our tests on six compounds, our DFT code and VASP differed by 0.01 eV per atom on average in the coupling's effect on the formation energy.", "The hull is built from a list of measured and predicted phases of these elements, in the same method. Most of those were relaxed by a learned potential and then loosely by DFT, which in a few left the potential's cell as it was.", "The formation energy is relative to solid Hg, hcp Cd and F₂ molecules.", "Our list of phases has no other structure of this formula, so none was compared.", "The gap of a halide in r²SCAN is typically 25 to 35% too narrow, by our tests.", "With spin–orbit coupling a gap in r²SCAN is usually too narrow, so it needn't be nearer the real one than the gap without."], "structure": {"cell": {"a": 5.508}, "sites": [["Hg", "3c", 0, 0.5, 0.5], ["Cd", "1a", 0, 0, 0], ["F", "8g", 0.2459, 0.2459, 0.2459]], "relaxed_in": "r²SCAN", "before_relaxation": {"source": "a calculated one from the Alexandria database", "space_group": "Pm-3m", "cell": {"a": 5.608}, "sites": [["Hg", "3c", 0, 0.5, 0.5], ["Cd", "1a", 0, 0, 0], ["F", "8g", 0.246, 0.246, 0.246]]}}, "values": {"formation_energy_eV_per_atom": -1.832, "energy_above_hull_meV_per_atom": 2, "cohesive_energy_eV_per_atom": 2.62, "band_gap_eV": 1.91, "gap_is_direct": true, "least_direct_gap_eV": 1.91, "density_g_per_cm3": 8.61, "volume_Å3_per_atom": 13.93, "magnetic_order": "none", "formation_energy_with_spin_orbit_eV_per_atom": -1.814, "band_gap_with_spin_orbit_eV": 1.54, "least_direct_gap_with_spin_orbit_eV": 1.54, "dimensions_of_bonding": 3, "is_polar": false, "nearest_neighbours_Å": {"Cd–F": 2.35, "Hg–F": 2.4}, "neighbours": {"Hg": "8 F at 2.40 Å [HgF₈ cube]", "Cd": "8 F at 2.35 Å [CdF₈ cube]", "F": "1 Cd at 2.35 Å and 3 Hg at 2.40 Å"}, "shortest_distances_of_other_pairs_Å": {"Hg–Hg": 3.89, "Hg–Cd": 3.89}, "lowest_mixture_of_other_formulas": [{"formula": "HgF2", "space_group": "Fm-3m", "share_of_atoms": 0.75, "formation_energy_eV_per_atom": -1.614, "structure_is_from": "the Materials Project"}, {"formula": "CdF2", "space_group": "Fm-3m", "share_of_atoms": 0.25, "formation_energy_eV_per_atom": -2.495, "structure_is_from": "the Materials Project"}], "energy_above_that_mixture_meV_per_atom": 2}, "notes_on_the_results": {"notes": ["Through its 8 F, Hg shares edges with 8 Hg and 4 Cd. Through its 8 F, Cd shares edges with 12 Hg.", "The relaxed crystal is itself among the listed phases, one from Alexandria.", "No moments survive from a start with parallel spins.", "The band gap is direct, at Γ."]}, "run_times": {"relaxation_and_ground_state": ["The learned potential PET-MAD, first guess at the structure, which DFT may not use (12 atoms): 18 s on 4 vCPUs (AMD EPYC).", "Our DFT code, r²SCAN single point, 2 runs (12 atoms): 3 s (32 k-points) and 8 s (54 k-points, spin-polarised) on 4 vCPUs (Intel Xeon).", "Our DFT code, r²SCAN relaxation, 2 runs (12 atoms): 6 s (54 k-points, 4 steps) and 12 s (256 k-points, 2 steps) on 4 vCPUs.", "Our DFT code, r²SCAN single point with band energies, 2 runs (12 atoms, 54 k-points): 8 s (bands at 36 k-points) and 12 s (bands at 11 k-points) on 4 vCPUs (Intel Xeon).", "Our DFT code, r²SCAN+SOC single point with band energies (12 atoms, 32 k-points, bands at 6 k-points): 8 s on 4 vCPUs (Intel Xeon).", "Our DFT code, r²SCAN+SOC single point with band energies (12 atoms, 32 k-points, with a search for the band edges over many further k-points): 6 s on 16 vCPUs (Intel Xeon).", "Together these used 6.6 vCPU-minutes."]}}